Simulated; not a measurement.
{"formula": "YGeTe4", "space_group": "Cmc2_1", "property": "plasma frequency and Fermi velocity", "method": {"name": "r²SCAN+rVV10", "program": "The DFT code and BoltzTraP2 26.3.1", "known_error": "In our tests on 28 metals, its plasma frequencies missed the measured ones by 13% in the median and were mostly too high, most of all in the magnets Fe and FeSn, at 1.7 and 2.6 times the measured."}, "notes": ["BoltzTraP2 interpolated the bands from 273 irreducible k-points. The sums over the Fermi surface are at 300 K, without spin–orbit coupling. The plasma frequency is Drude's, unscreened. All electrons are taken to have one mean free path λ, which isn't calculated. Correlations that make electrons heavier are left out."], "values": {"plasma_frequency_eV": 2.2, "rms_fermi_velocity_1e5_m_per_s": 4.37, "resistivity_times_mean_free_path_1e-16_ohm_m2": 46.9, "lowest_plasma_frequency_eV": 0.68, "highest_plasma_frequency_eV": 3.38, "resistivity_times_mean_free_path_along_best_axis_1e-16_ohm_m2": 21.0, "resistivity_times_mean_free_path_along_worst_axis_1e-16_ohm_m2": 323}, "structure": {"cell": {"a": 4.015, "b": 16.491, "c": 11.51}, "sites": [["Y", "4a", 0, 0.1598, 0], ["Ge", "4a", 0, 0.2747, 0.2188], ["Te", "4a", 0, 0.1169, 0.7383], ["Te", "4a", 0, 0.2081, 0.4298], ["Te", "4a", 0, 0.4047, 0.6965], ["Te", "4a", 0, 0.486, 0.4902]], "relaxed_in": "r²SCAN+rVV10", "starting_structure": "a calculated one from the Alexandria database"}, "ground_state": {"method": "r²SCAN+rVV10", "program": "dft", "energy_above_hull_meV_per_atom": 79, "magnetic_order": "none"}, "notes_on_the_results": {"notes": ["The plasma frequency is 3.38 eV along a, 1.63 along c and 0.68 along b, with a root mean square of 2.20. On their own k-mesh, these sums have 0.31 states per eV and atom at the Fermi level.", "The resistivity times λ is 21.0 × 10⁻¹⁶ Ω m² along a, 75.6 along c and 323 along b, with a harmonic mean of 46.9."]}, "run_times": {"this_property": ["r²SCAN+rVV10 single point with band energies, 5 runs (12 atoms, 120 k-points): from 17 s (bands at 48 k-points) to 74 s (bands at 320 k-points) on 16 vCPUs (Intel Xeon), summing to 3.9 min.", "BoltzTraP2, band interpolation and Boltzmann transport, 3 runs (12 atoms, 6 bands): from 2 s (48 irreducible k-points) to 2 s (273 irreducible k-points) on 4 vCPUs (AMD EPYC), summing to 6 s.", "Together these used 62 vCPU-minutes."]}}